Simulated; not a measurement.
{"property": "capture of carriers at a defect's level", "host": "crystalline InGaZnO₄, with Ga and Zn ordered in rows", "formula": "InGaZnO4", "space_group": "P2/m", "defect": "W on a site of In next to a vacancy of In", "symbol": "W_In–v_In", "level": "(+2/+1)", "lies_on": "site 1 of In's 2 kinds (6 O at a mean 2.19 Å in the crystal) and site 2 of In's 2 kinds (6 O at a mean 2.19 Å in the crystal)", "method": "Every value is calculated by DFT, and not measured, in our plane-wave PAW DFT code. Each is under its method's name: the screened hybrid HSE06; DD-r²SCAN, which is r²SCAN with a share of 1/ε∞ = 0.247 of unscreened exact exchange; the middle-range hybrid HISS; or plain r²SCAN, whose gap is too narrow. The cell has 168 sites, on r²SCAN's lattice, with one mean-value k-point and smooth cutoffs centred on 510 eV (HSE06 and HISS) and 540 eV (DD-r²SCAN and r²SCAN). Each charge's start came from a search of many sites, shapes and spins in r²SCAN and HSE06, on an earlier build. HSE06 relaxed those starts. To find two states that a downhill path joins, one charge's structure is then given the other charge and relaxed. Each method relaxed both states at those spins, and followed each along the line through the minima, with closed shells kept unpolarised. Lower electronic states were searched for at both minima's structures, and not at the other points. The points take a looser SCF tolerance than the default, which moved a test's energy by under 0.2 meV. Where the carrier leaves its orbital on the defect, the difference of the two curves is extended as a straight line. Levels have Kumagai and Oba's correction (Phys. Rev. B 89, 195205), and count from that method's own band edges. The ions beyond the cell are added, as a second vibration that a point charge displaces, to the relaxation energies, Huang–Rhys factors, light, barriers and cross-sections. Cross-sections follow Alkauskas, Yan and Van de Walle (Phys. Rev. B 90, 075202), on each method's anharmonic curves. All take HSE06's electron–phonon coupling with the bands within 26 meV of the edge, uncorrected for the cell's charge, and a point charge's Sommerfeld factor at HSE06's harmonic mean mass. That analysis is by our own code. There is no spin–orbit coupling, dispersion term, vibrational entropy or narrowing of the gap by vibrations.", "lab_check": {"result": "This kind missed most of the marks that were set before it was compared with measurements. Only its levels passed. The figures are HSE06's, mostly for Si, Ge and GaN, and no gate oxide or silicon nitride was checked.", "levels": "Passed in HSE06 and DD-r²SCAN, and missed in the other two. 55 of 57 were found, and missed by 0.13 eV on average (10% of the gap), and by up to 0.67. DD-r²SCAN's missed by 0.13, HISS's by 0.18 and r²SCAN's by 0.28. Differences within a host missed by 0.14 eV, which is 90% of their mean size, though those over 0.2 eV had the right sign in 93% of pairs. The only three in oxides (Ga₂O₃ and ZnO) were all about 0.4 eV too shallow (34 to 71% of their depth). HSE06's gaps of GaN and AlN are 8% too narrow, and the other hybrids' 5 to 16% too wide. Oxides' gaps may be further off.", "relaxation_energies": "Missed. 20 were too large by 0.17 eV on average (53% of the measured mean), as an offset and not a factor, and the other hybrids' were larger still. In GaN about 0.07 eV of that comes from how the measured ones are defined. Changes within a host were good to 28%, and those over 0.1 eV had the right sign in 96% of pairs. Ten phonon energies were 37% too low, largely as they leave out the ions beyond the cell.", "light": "Missed. All 16 energies were too low, by 0.45 eV on average (17%; DD-r²SCAN's missed by 12% and HISS's by 11%) and by up to 1.3 in ZnO, though changes over 0.2 eV within a host all had the right sign. Ten widths in GaN were within 11% on average, but their order was unreliable.", "cross_sections": "Missed badly. 30 of 44 got a value. The 16 that release under three times their relaxation energy were off by a median factor of 10, and by up to 10⁵. The other 14 were off by a median factor of about 6,000, and by up to 10¹⁰ or more, nearly all too low, as were all 7 at attractive centres.", "barriers": "Missed. The cross-sections' own had a value for only 11, which missed by 0.02 eV on average, or as much as their size. Of the 16 classical barriers on the curves, 8 were under 0.1 eV, and the rest were 0.12 to 2.3 eV. So a high barrier or a small cross-section here doesn't show that the real capture is slow."}, "known_error": "A random sample, of 69 levels of 25 defects, was repeated in HSE06 in a cell about twice as large, at one k-point. In gaps over 2 eV the levels moved by 0.3% of the gap on average, the relaxation energies by 1.5% of their mean and the barriers by 5% of theirs. In narrower gaps those were 1.3%, 7% and 27%, the last mostly in a few cases. Cross-sections typically moved under twofold, but at worst by over 10⁵ (in Ge). By the later, fuller set of those repeats, about one in nine distances between the minima, and one in seven Huang–Rhys factors, moved by 10% or more. Searching 26 crossings in all coordinates changed their barriers by about 20% of their mean, and lowered 5 by over 0.1 eV. In a small cell, VASP's HSE06 repeated 172 sums of the two relaxation energies to 0.3% of their mean in the wider gaps, and to 0.5% in the narrower. In one more it ended in another electronic state, and was 55% higher. A barrier that rests on an extended curve is rough. Searching 61 defects again, with three times the random moves, found a lower state at 7 of their 183 stable charges (4%).", "definitions": "Q is the mass-weighted distance along the straight line from the higher charge's minimum (x = 0) to the lower's (x = 1). A charge's relaxation energy is its energy at the other's structure above its own minimum. Its phonon energy is from the cell's curvature along Q about that minimum, and its Huang–Rhys factor counts the phonons in its relaxation. A barrier on the curves is the least classical energy at which the two states meet, with the carrier at its band's edge. Tunnelling or a crossing off the line can make a real activation energy far lower, and a repulsive centre's field adds to it. Marcus's is (released − λ)²/4λ, for the mean relaxation energy λ, where the two are within twofold. A capture is inverted if it releases more than the final charge's relaxation energy. Light's energies are vertical ones, between the level and that band's edge. They're given where they lie in the gap and both charges keep the carrier on the defect, and don't show that it glows. A width is at half height, for a Gaussian. It takes one vibration along the line for all those in the cell, and so is narrower than they would give wherever soft and stiff ones both take part. A cross-section is for direct capture by many phonons alone, into one final structure, and is the coefficient over √(3kT/m), with the density-of-states mass. It leaves out capture through excited or hydrogen-like states, other vibrations, Auger capture and light, so a real one can be far larger. The carrier is taken to be in its band, though many oxides trap holes by themselves. A host's atom between the sites, with an empty site beside it, has sometimes just swung aside by about 1 Å, with its bonds whole. A small v is a vacancy.", "notes_with_values_in_HSE06_unless_they_name_another_method": ["Some of these results are doubtful; see the notes after them."], "band_gap_eV": {"HSE06": 3.02, "DD-r²SCAN": 4.08, "HISS": 4.04, "r²SCAN": 1.79}, "level_above_valence_band_eV": {"HSE06": 0.23, "DD-r²SCAN": 0.9, "HISS": 0.81}, "distance_between_the_minima_u½Å": {"HSE06": 3.47, "DD-r²SCAN": 3.62, "HISS": 3.73}, "longest_move_of_an_atom_Å": {"HSE06": 0.19, "DD-r²SCAN": 0.2, "HISS": 0.21}, "part_of_each_relaxation_energy_from_ions_beyond_the_cell_eV": 0.26, "states": [{"charge": 2, "net_spin_μB": 2, "structure_in_HSE06": "One W lies on a 6-fold site of In, with 6 O at 1.80 to 2.18 Å. A 6-fold site of In is empty, 3.19 Å from the W.", "relaxation_is_a_rough_one_from_an_extended_curve_in": "HSE06 and DD-r²SCAN", "relaxation_energy_eV": {"HSE06": 1.03, "DD-r²SCAN": 1.31, "HISS": 1.41}, "phonon_energy_meV": {"HSE06": 25, "DD-r²SCAN": 25, "HISS": 25}, "Huang_Rhys_factor": {"HSE06": 35.0, "DD-r²SCAN": 45.0, "HISS": 49.0}}, {"charge": 1, "net_spin_μB": 1, "structure_in_HSE06": "One W lies on a 6-fold site of In, with 6 O at 1.80 to 2.17 Å. A 6-fold site of In is empty, 3.20 Å from the W.", "relaxation_energy_eV": {"HSE06": 1.24, "DD-r²SCAN": 1.42, "HISS": 1.51}, "phonon_energy_meV": {"HSE06": 29, "DD-r²SCAN": 30, "HISS": 30}, "Huang_Rhys_factor": {"HSE06": 37.0, "DD-r²SCAN": 43.0, "HISS": 46.0}}], "electron_capture": {"reaction": "W_In–v_In(+2) + e⁻ → W_In–v_In(+1)", "centre": "attractive", "energy_released_eV": {"HSE06": 2.79, "DD-r²SCAN": 3.18, "HISS": 3.24}, "barrier_rests_on_an_extended_curve_in": "HSE06, DD-r²SCAN and HISS", "barrier_on_the_curves_eV": {"HSE06": "0.4 to 0.8, by where the extension begins"}, "Marcus's_barrier_eV": {"HSE06": 0.6, "DD-r²SCAN": 0.61, "HISS": 0.54}, "emitted_light_eV": {"HSE06": 1.55, "DD-r²SCAN": 1.77, "HISS": 1.72}, "its_width_at_0_K_eV": {"DD-r²SCAN": 0.5, "HISS": 0.52}, "doubts_on_the_cross_section": "The coupling was taken at a minimum beyond the stretch over which the curves follow one orbital, so it may be another orbital's. An attractive centre often captures much faster through its hydrogen-like states.", "direct_multiphonon_cross_section_at_300_K_cm²": {"DD-r²SCAN": 4.1e-21, "HISS": 2.3e-20}, "its_range_among_the_hybrids_in_decades": 0.7, "in_HSE06": {"coupling_eV_per_u½Å": 0.025, "coupling_taken_at": "W_In–v_In(+2)", "Sommerfeld_factor_at_300_K": 14.0}}, "hole_capture": {"reaction": "W_In–v_In(+1) + h⁺ → W_In–v_In(+2)", "centre": "repulsive", "energy_released_eV": {"HSE06": 0.23, "DD-r²SCAN": 0.9, "HISS": 0.81}, "barrier_rests_on_an_extended_curve_in": "DD-r²SCAN", "barrier_on_the_curves_eV": {"DD-r²SCAN": 0.04, "HISS": 0.07}, "Marcus's_barrier_eV": {"HSE06": 0.18, "DD-r²SCAN": 0.04, "HISS": 0.07}, "absorbed_light_that_frees_the_carrier_eV": {"HSE06": 1.47, "DD-r²SCAN": 2.31, "HISS": 2.32}, "doubts_on_the_cross_section": "The coupling was taken at a minimum beyond the stretch over which the curves follow one orbital, so it may be another orbital's.", "direct_multiphonon_cross_section_at_300_K_cm²": {"HSE06": 1.1e-21, "DD-r²SCAN": 6.6e-19, "HISS": 1.6e-19}, "its_range_among_the_hybrids_in_decades": 2.8, "in_HSE06": {"coupling_eV_per_u½Å": 0.011, "coupling_taken_at": "W_In–v_In(+2)", "Sommerfeld_factor_at_300_K": 0.00055, "coefficient_at_300_K_cm³_per_s": 8.6e-15, "cross_section_cm²": {"150 K": "under 1e-24", "450 K": 2.2e-20}, "its_activation_energy_near_300_K_eV": 0.22}}, "agreement_between_methods": {"the_level_lies": {"in the gap's lower half": "HSE06, DD-r²SCAN and HISS"}, "the_lower_barrier_on_the_curves_is": {"the hole's": "DD-r²SCAN and HISS"}, "the_electron's_capture_is": {"inverted": "HSE06, DD-r²SCAN and HISS"}, "the_hole's_capture_is": {"not inverted": "HSE06, DD-r²SCAN and HISS"}, "range_of_λ_among_the_hybrids_as_percent_of_its_mean": 25}, "atoms_in_HSE06": {"orbital_that_takes_the_carrier": "By Löwdin's projections at x = 0.5 and one k-point, which can make like atoms differ, it has 76% on O10 (mostly p), and 3% on the half of the atoms that is furthest from the defect.", "bonds_and_near_distances_that_change_most_Å_from_+2_to_+1": ["O10–In1 2.292 → 2.111", "O10–In2 2.266 → 2.089", "O10–Ga1 2.030 → 1.860", "Ga1–O13 2.003 → 2.166", "O11–Zn1 2.451 → 2.334", "O12–Ga2 2.207 → 2.305", "O10–O7 3.539 → 3.599", "O9–O8 3.585 → 3.643", "O9–O7 4.675 → 4.727"], "shortest_distances_between_a_vacancy's_neighbours_Å": ["O–O 2.79 → 2.79 (2.86 in the perfect crystal)", "O–O 3.04 → 3.09 (2.86 in the perfect crystal)", "O–O 3.11 → 3.12 (2.86 in the perfect crystal)", "O–O 3.18 → 3.20 (2.86 in the perfect crystal)", "O–O 3.18 → 3.20 (2.95 in the perfect crystal)", "O–O 3.34 → 3.35 (2.95 in the perfect crystal)"], "columns": "atom | place at x = 0, in Å from the defect's middle | move to x = 1, in Å | moments at x = 0 and 1, in μB | Bader charges likewise", "nearest_atoms": ["W1 | -1.60 0.00 0.02 | -0.01 0.00 0.00 | 0.00 0.00 | 3.21 3.21", "O1 | -0.46 0.80 1.16 | -0.01 0.00 0.00 | 0.00 0.00 | -1.14 -1.15", "O2 | -0.45 -0.86 -1.08 | -0.01 0.00 -0.01 | 0.00 0.00 | -1.14 -1.14", "O3 | -1.81 -1.65 0.99 | 0.00 0.00 0.00 | 0.00 0.00 | -1.26 -1.27", "O4 | -1.70 1.64 -1.02 | 0.00 0.00 0.00 | 0.00 0.00 | -1.27 -1.28", "O5 | -3.24 0.81 0.92 | -0.01 0.00 0.00 | 0.00 0.00 | -1.30 -1.30", "O6 | -3.24 -0.88 -1.11 | 0.00 0.00 0.00 | 0.00 0.00 | -1.33 -1.33", "O7 | 1.61 2.05 -1.14 | -0.01 0.02 -0.01 | 0.02 0.01 | -1.28 -1.29", "O8 | 3.37 1.02 1.12 | 0.04 0.01 0.00 | 0.86 0.88 | -0.73 -0.73", "O9 | 1.52 -2.05 1.10 | 0.00 -0.03 0.01 | 0.01 0.00 | -1.29 -1.29", "O10 | 3.40 -1.00 -1.24 | 0.04 -0.02 0.02 | 0.88 0.01 | -0.74 -1.31", "O11 | 1.65 0.03 -3.22 | 0.00 0.00 -0.05 | 0.02 0.00 | -1.32 -1.32", "In1 | 3.19 -2.86 0.08 | 0.01 0.10 -0.13 | 0.01 0.00 | 1.99 1.99", "In2 | 4.99 0.02 0.01 | -0.07 -0.06 -0.13 | 0.02 0.01 | 1.99 1.99", "Ga1 | 3.25 -0.93 -3.26 | 0.03 -0.01 0.19 | 0.01 0.00 | 2.00 1.99", "O12 | -3.42 2.81 -3.37 | 0.00 0.00 0.04 | 0.00 0.00 | -1.33 -1.34", "O13 | 3.27 -0.91 -5.27 | 0.01 -0.01 0.03 | 0.00 0.00 | -1.34 -1.34", "Zn1 | 1.55 0.01 -5.67 | 0.03 -0.01 0.06 | 0.00 0.00 | 1.35 1.36", "Ga2 | -3.42 2.82 -5.57 | 0.00 0.02 -0.06 | 0.00 0.00 | 1.99 1.98"]}, "curves_in_HSE06": {"columns": "x | Q in u½Å | the cell's energy in eV above its own minimum, of W_In–v_In(+2) | of W_In–v_In(+1). Brackets mark a point that the curve leaves out, as one charge's electrons are changing their state there or before it, and a dash one that wasn't obtained.", "points": ["-1.76 | -6.12 | 2.598 | –", "-1.29 | -4.47 | 1.399 | –", "-0.84 | -2.90 | 0.595 | –", "-0.40 | -1.39 | 0.138 | (1.374)", "0.00 | 0.00 | 0.000 | (0.976)", "0.25 | 0.87 | 0.054 | 0.606", "0.50 | 1.74 | 0.216 | 0.285", "0.75 | 2.60 | 0.459 | 0.075", "1.00 | 3.47 | (0.550) | 0.000", "1.35 | 4.67 | (0.712) | 0.160", "1.66 | 5.77 | (1.162) | 0.622", "1.97 | 6.85 | (1.946) | 1.424", "2.28 | 7.92 | (3.128) | 2.629"]}, "host_crystal": {"primitive_cell_Å": ["6.6346 0.0248 0.0275", "-1.6479 2.8543 0.0000", "1.6985 0.9806 8.6074"], "supercell_matrix": [[-2, -3, 1], [0, 3, -1], [-1, -3, -1]], "nearest_image_Å": 13.2, "means_over_directions_in_r²SCAN": {"optical_permittivity": 4.05, "static_permittivity": 11.9, "mean_longitudinal_optical_phonon_meV": 70}, "masses_of_one_band_and_valley_in_HSE06": {"electron": {"density_of_states": 0.25, "harmonic_mean": 0.25}, "hole": {"density_of_states": 2.1, "harmonic_mean": 1.7}}}, "notes_on_the_results": {"notes_with_values_in_HSE06_unless_they_name_another_method": ["This W_In–v_In(+2) lies 0.09 eV above the lowest that was found at that charge, which lies on site 1 of In's 2 kinds (6 O at a mean 2.19 Å in the crystal) and site 1 of In's 2 kinds (6 O at a mean 2.19 Å in the crystal). The level between the two charges' lowest states, which needs a change of site, is at 0.33 eV from the valence band's edge.", "In HSE06 the range of the electron's barrier includes an extension from a point at which two orbitals seem to mix, which tends to be too high.", "In HSE06 the carrier changes its orbital on the defect between the minima. The curves keep to one orbital, so barriers beyond that change are less sure.", "In r²SCAN a carrier spread over the cell on relaxing, so there are no values."]}, "run_times": ["HSE06 relaxation and search for lower electronic states in our DFT code, 4 runs (167 atoms): 33 to 81 s each on one H100.", "HSE06 in our DFT code: both charges' relaxations, the points of both curves, and the searches for lower electronic states (167 atoms): 349 s on one H100.", "HSE06 relaxation of the perfect supercell, and band edges in the primitive cell, in our DFT code (168 atoms): 20 s on one H200.", "HSE06 electron–phonon couplings with the band edges in our DFT code (167 atoms): 129 s on one H100.", "DD-r²SCAN in our DFT code: both charges' relaxations, the points of both curves, and the searches for lower electronic states (167 atoms): 626 s on one H100.", "DD-r²SCAN relaxation of the perfect supercell, and band edges in the primitive cell, in our DFT code (168 atoms): 27 s on one H200.", "HISS in our DFT code: both charges' relaxations, the points of both curves, and the searches for lower electronic states (167 atoms): 402 s on one H100.", "HISS relaxation of the perfect supercell, and band edges in the primitive cell, in our DFT code (168 atoms): 41 s on one H200.", "r²SCAN in our DFT code: both charges' relaxations, the points of both curves, and the searches for lower electronic states (167 atoms): 1,456 s on 32 vCPUs (AMD EPYC 9755).", "r²SCAN relaxation of the perfect supercell, and band edges in the primitive cell, in our DFT code (168 atoms): 18 s on 32 vCPUs (AMD EPYC)."]}